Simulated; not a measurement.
{"formula": "Li3Ni2SbO6", "space_group": "C2/m", "property": "magnetic ordering temperature, exchange couplings and magnons", "method": {"name": "r²SCAN+U (U = 2.4 eV on Ni) fit to collinear orders' energies, with a classical Monte Carlo", "program": "The DFT code and UppASD 6.0.2", "known_error": "On oxides and fluorides with a U it was mostly too low, and came within a quarter of the measured ordering temperature for 7 of 9 in our first test but only 1 of 11 in a second, where it gave 0.1 to 2 times the measured one, and it was far too high for a ferromagnetic iodide."}, "notes": ["These values belong to the calculated collinear order, which may well not be the real one, and another order would have others.", "The couplings are from the energies of collinear orders, with the relaxed crystal held. 20 runs were made, in cells of up to 24 atoms. The k-meshes have 45 to 100 points.", "The model leaves out anisotropy, which can hold a collinear order against a small gain.", "The Curie–Weiss temperature is much rougher than an ordering temperature, and can have the wrong sign where couplings compete.", "A coupling's neighbours are the number of such pairs that an atom of its first site has, on average.", "With the same couplings, quantum spins S would have mean-field and Curie–Weiss temperatures (S + 1)/S times as large as these classical ones.", "With a U the couplings and magnons may still be too strong. Classical spins order too low, which can hide that in the temperature.", "The values leave out spin–orbit coupling.", "The remaining notes are on the crystal's structure and ground state.", "In our tests on oxides of divalent Mn or Ni, the gap in r²SCAN with a U was mostly too narrow, by up to 1.8 eV.", "r²SCAN+U can choose the wrong magnetic order, or give one to a crystal that really has none."], "caution": "Some of these results are doubtful; see the notes after them.", "values": {"neel_temperature_K": null, "mean_field_temperature_K": null, "curie_weiss_temperature_K": 16, "model_keeps_the_order": false, "magnon_bandwidth_meV": null, "mean_spins_with_what_they_induce_μB": {"Ni": 2.0}, "chief_couplings": [{"pair": "Ni–Ni", "distance_Å": 2.99, "neighbours": 3, "spins": "33% opposed", "J_meV": 2.85}, {"pair": "Ni–Ni", "distance_Å": 5.13, "neighbours": 4, "spins": "25% opposed", "J_meV": 0.02}, {"pair": "Ni–Ni", "distance_Å": 5.18, "neighbours": 6, "spins": "67% opposed", "J_meV": 0.03}, {"pair": "Ni–Ni", "distance_Å": 5.94, "neighbours": 4, "spins": "half opposed", "J_meV": -0.11}, {"pair": "Ni–Ni", "distance_Å": 5.98, "neighbours": 2, "spins": "opposed", "J_meV": -2.1}, {"pair": "Ni–Ni", "distance_Å": 6.65, "neighbours": 6, "spins": "67% opposed", "J_meV": -0.01}]}, "measured": ["The measured magnetic order is antiferromagnetic, with zigzag ferromagnetic chains in each honeycomb layer, at 1.5 K, by neutron diffraction, on a powder (Kurbakov et al., Physical Review B, 2017).", "The measured Néel temperature is 15 K, on a powder (Kurbakov et al., Physical Review B, 2017).", "A real order can be non-collinear, or repeat over a longer distance than any of the few arrangements that are calculated.", "Measured: Curie-Weiss temperature 8 K (polycrystal, approximate, Curie-Weiss fit above 100 K, magnetic susceptibility)."], "structure": {"cell": {"a": 5.181, "b": 8.964, "c": 5.135, "beta": 109.74}, "sites": [["Li", "2a", 0, 0, 0], ["Li", "4g", 0, 0.3248, 0], ["Ni", "4h", 0, 0.1664, 0.5], ["Sb", "2d", 0, 0.5, 0.5], ["O", "4i", 0.2578, 0, 0.7287], ["O", "8j", 0.237, 0.3404, 0.7333]], "relaxed_in": "r²SCAN+U (U = 2.4 eV on Ni)", "starting_structure": "a measured one from the Crystallography Open Database"}, "ground_state": {"method": "r²SCAN+U", "program": "dft", "energy_above_hull_meV_per_atom": 0, "magnetic_order": "antiferromagnetic"}, "notes_on_the_results": {"notes": ["They are fitted to E = −Σ J e·e over pairs of unit vectors, so a positive J favours parallel spins. There are 11 couplings, out to 6.6 Å, which take in those of longer bonds. The fit has no separate term for one bond within that reach. The fit misses the energies by 0.00 meV per spin, where those energies span 7.5 meV per spin.", "All of one atom's couplings add up to: Ni +7.22 meV. In such a sum each counts as positive where it favours this order. In the model, parallel spins lie 1.6 meV per spin above this order, with the structure held.", "Cooled in UppASD, the model ends in a spiral or canted state, 0.52 meV per spin below this order. That gain is 12.6% of the cooled state's energy. In that state the Ni–Ni pairs at 2.99 Å that are opposed in this order have a mean cosine of +0.36, and the Ni–Ni pairs at 2.99 Å that are parallel in this order have a mean cosine of +0.70.", "In a classical Monte Carlo (UppASD) the cooled state orders at 12 K, against 32 K in mean field. Since that state isn't the collinear order that was calculated, neither of its temperatures is given as a value.", "The remaining notes are on the crystal's structure and ground state.", "Learned potentials relaxed some other structures of this formula and put them higher, and DFT didn't calculate them, so one may still be lower."]}, "run_times": {"this_property": ["r²SCAN+U single point, 7 runs (24 atoms, 48 k-points, spin-polarised): 9 to 17 s each on 16 vCPUs (AMD EPYC), summing to 79 s.", "r²SCAN+U single point, 13 runs (spin-polarised): from 15 s (12 atoms, 100 k-points) to 40 s (24 atoms, 48 k-points) on 4 vCPUs (AMD EPYC), summing to 5.0 min.", "UppASD, classical Heisenberg Monte Carlo temperature scan with the model's ground state (4 spins and 50 couplings per cell, supercells of some thousands of spins): 23 s on 16 vCPUs (Intel Xeon).", "Together these used 47 vCPU-minutes."]}}